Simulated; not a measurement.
{"formula": "PrFeSb3", "space_group": "Pbcm", "property": "plasma frequency and Fermi velocity", "method": {"name": "r²SCAN", "program": "Our DFT code and BoltzTraP2 26.3.1", "known_error": "In our tests on 28 metals, its plasma frequencies missed the measured ones by 13% in the median and were mostly too high, most of all in the magnets Fe and FeSn, at 1.7 and 2.6 times the measured."}, "notes": ["These are the figures of the magnetic order that is given, and can change much with that order.", "The remaining notes are on the crystal's structure and ground state.", "Pr is calculated as trivalent, with its 4f electrons held in the core, so their moment and levels are left out. Its PAW file is pslibrary's, regenerated with an added f projector that was set by agreement with VASP.", "r²SCAN puts the magnetic metals Cr, Fe and Co too low in energy beside many of their compounds, so one that has been made can seem unstable, most of all where that element is among its competing phases.", "r²SCAN can give a metal moments that are too large, or that the real one lacks, and can choose the wrong order."], "caution": "Some of these results are doubtful; see the notes after them.", "values": {"plasma_frequency_eV": null, "rms_fermi_velocity_1e5_m_per_s": null, "resistivity_times_mean_free_path_1e-16_ohm_m2": null}, "structure": {"cell": {"a": 13.081, "b": 6.294, "c": 12.233}, "sites": [["Pr", "4c", 0.1982, 0.25, 0], ["Pr", "4d", 0.1907, 0.7198, 0.25], ["Fe", "8e", 0.4033, 0.5479, 0.6453], ["Sb", "4c", 0.47, 0.25, 0], ["Sb", "4c", 0.72, 0.25, 0], ["Sb", "4d", 0.2795, 0.2226, 0.25], ["Sb", "4d", 0.4354, 0.5893, 0.25], ["Sb", "8e", 0.0026, 0.5138, 0.6229]], "relaxed_in": "r²SCAN", "starting_structure": "a measured one from the Crystallography Open Database"}, "ground_state": {"method": "r²SCAN", "program": "our DFT code", "energy_above_hull_meV_per_atom": 53, "magnetic_order_without_4f_moments": "antiferromagnetic"}, "notes_on_the_results": {"notes": ["The sums over the Fermi surface are at 300 K, without spin–orbit coupling. The plasma frequency is Drude's, unscreened. All electrons are taken to have one mean free path λ, which isn't calculated. Correlations that make electrons heavier are left out. The figures below failed a check, so they are only a guide, and aren't given as values.", "The plasma frequency is 3.05 eV along b, 2.55 along c and 0.53 along a, with a root mean square of 2.31. The root-mean-square velocity is 3.75 × 10⁵ m/s. On their own k-mesh, these sums have 0.37 states per eV and atom at the Fermi level.", "The resistivity times λ is 23.4 × 10⁻¹⁶ Ω m² along b, 40.6 along c and 433 along a, with a harmonic mean of 43.0.", "These figures fail our check of the slopes at some points, where the interpolated ones are about 12% too shallow.", "The remaining notes are on the crystal's structure and ground state.", "Its volume ends 5% larger than in the measured structure from which it began, which is beyond the usual error."]}, "run_times": {"this_property": ["Our DFT code, r²SCAN single point with band energies, 29 runs (80 atoms, 48 k-points, spin-polarised): from 3.4 min (bands at 14 k-points) to 57 min (bands at 126 k-points) on 16 vCPUs, summing to 9.4 h.", "BoltzTraP2, band interpolation and Boltzmann transport, 6 runs (80 atoms, 48 bands): from 4 s (32 irreducible k-points) to 12 s (768 irreducible k-points) on 4 vCPUs (AMD EPYC), summing to 40 s.", "Together these used 150 vCPU-hours."]}}